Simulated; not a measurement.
{"title": "As₄(g) → As₄*, on GaAs(111)A-2×2", "sort": "adsorption of a growth species", "process": "epitaxy on GaAs from the vapour, or its doping, pretreatment or contamination", "equation": "As₄(g) → As₄*", "surface": "GaAs(111)A-2×2: one Ga vacancy in each 2×2 unit. It is clean. In the equation, * marks a group on the surface.", "molecules": ["tetraarsenic"], "series": [{"series": "adsorption of a growth species, as the reaction changes (crystal: GaAs; face: (111)A-2×2; cover: none)", "what_changes": "the reaction", "here": "As₄(g) → As₄*"}, {"series": "adsorption of a growth species, as the face changes (reaction: As₄(g) → As₄*; crystal: GaAs; cover: none)", "what_changes": "the face", "here": "(111)A-2×2"}, {"series": "adsorption of a growth species, as the crystal changes (reaction: As₄(g) → As₄*; face: (111)A-2×2; cover: none)", "what_changes": "the crystal", "here": "GaAs"}], "method": {"slab": "The slab has 8 atomic layers, and was built at the bulk's r²SCAN+rVV10 lattice constants. Its lowest two layers are held, as is the underside's ending of H on three dangling bonds in four. The top's reconstruction and cover were chosen, and weren't tested against others. For this record DFT relaxed all but the 33 held atoms of the slab's 102 (Ga₄₅As₄₈H₉), in a periodic cell of 13.83 by 13.83 Å at 60° (1.66 nm²) that is 30 Å high.", "dft": "Plane-wave PAW DFT in our DFT code, with a cutoff of 510 eV (around which the plane waves fade out), a 2×2 mesh of k-points shifted from Γ by 0.5 and 0.5 of a step, Gaussian smearing of 0.02 eV and a dipole correction. Each gas is one molecule in a box, at the same cutoff. Structures were converged on r²SCAN+rVV10's own forces, to 0.03 eV/Å unless a doubt says otherwise, by our optimiser, in which a learned potential only chooses the next point. Each energy is then a single point with a search for lower electronic states, magnetic ones included. The values in HSE06-D3(BJ), rev-vdW-DF2, RPBE and ωB97M-V are such single points on r²SCAN+rVV10's structures, and not those methods' own minima or saddles. RPBE has no dispersion term, so can put a state that dispersion binds, as it does a large adsorbed molecule, far too high.", "search": "Where a state's sites or forms were searched, that was done with the potential PET-MAD (PET-MAD-S 1.6, learned from r²SCAN without spin), with D3(BJ) added. DFT relaxed the lowest few, and its lowest is given, passing over any that were seen to have split or swapped atoms. A lower form may exist."}, "known_errors": ["This sort of step hasn't been checked against measurements. Where 17 of our saddles' energies from the gas were set against experiments, mostly for small molecules on silicon and metals, r²SCAN+rVV10 was off by 0.38 eV on average (70% of their mean size), and too low in 16. On the same structures the error was 0.30 eV (55%) in rev-vdW-DF2, 0.28 eV (51%) in RPBE.", "On our structures, mostly of non-metals, VASP's single points repeated 133 of r²SCAN+rVV10's barriers to 0.008 eV on average (1% of their mean size), and 159 reaction energies to 0.012 eV (1%). A finer k-mesh moved such values by under 0.01 eV on average (under 1%), and by 0.17 eV at most.", "Energies are electronic ones, extrapolated to no smearing, with no zero-point, thermal or entropy terms and no spin–orbit coupling. They hold for this slab and coverage, and the slab's size wasn't varied for this case."], "values": [{"quantity": "adsorption energy", "definition": "The energy with the molecule in the lowest place that was found, less that of the surface and the molecule apart, so it's negative where it binds. No path from the gas was calculated.", "eV": {"r²SCAN+rVV10": -0.63, "HSE06-D3(BJ)": -0.99, "rev-vdW-DF2": -0.59, "RPBE": 0.16, "ωB97M-V": -0.72}, "agreement": "The slab's 4 methods with dispersion agree on the sign, and span 0.40 eV, or 63% of r²SCAN+rVV10's value. RPBE, without dispersion, has the opposite sign to r²SCAN+rVV10."}], "states": {"about": "All of these are r²SCAN+rVV10's, unless a key names another method. An atom's number is its place in the cell, and a bonded neighbour is any atom within about 1.3 times the sum of the covalent radii, which at a saddle can be a mere contact. Bader's charges are left out where their basins were doubtful, and on a slab with covalent bonds between like atoms, where their signs can mislead. Löwdin's are on another scale, and are too positive by the electrons that their orbitals miss, as their mean shows. A slab's gap and edges are those of the whole thin slab at its k-points, surface states and underside included, so they aren't the material's own. Those points omit Γ, so they can overstate even the slab's gap, and serve only to compare states. Where a molecule has no bound empty level, its LUMO is a state of its box. The dipole is the whole cell's, and is positive where its positive end is on top.", "each": [{"state": "the surface", "formula": "Ga₄₅As₄₈H₉", "forms_relaxed_by_dft": 1, "loewdin_charges_e": {"mean of all atoms": 0.03}, "gap_eV": {"r²SCAN+rVV10": 1.33, "HSE06-D3(BJ)": 1.68}, "band_edges_from_the_vacuum_eV": {"r²SCAN+rVV10": {"highest_filled": -4.57, "lowest_empty": -3.23}, "HSE06-D3(BJ)": {"highest_filled": -4.68, "lowest_empty": -2.99}}, "dipole_e_Å": 0.04}, {"state": "As₄ in the gas", "formula": "As₄", "bonded_neighbours_Å": {"As1": "As2 2.42, As4 2.42, As3 2.42", "As2": "As1 2.42, As3 2.42, As4 2.42"}, "loewdin_charges_e": {"As1": 0.07, "As2": 0.07, "mean of all atoms": 0.07}, "homo_lumo_gap_eV": {"r²SCAN+rVV10": 4.6, "HSE06-D3(BJ)": 5.15}}, {"state": "As₄ on the surface", "formula": "Ga₄₅As₅₂H₉", "forms_relaxed_by_dft": 3, "bonded_neighbours_Å": {"As103": "As104 2.43, As105 2.44, As106 2.44", "As104": "As105 2.43, As103 2.43, As106 2.44"}, "loewdin_charges_e": {"As103": 0.12, "As104": 0.1, "mean of all atoms": 0.03}, "gap_eV": {"r²SCAN+rVV10": 1.33, "HSE06-D3(BJ)": 1.68}, "band_edges_from_the_vacuum_eV": {"r²SCAN+rVV10": {"highest_filled": -4.4, "lowest_empty": -3.07}, "HSE06-D3(BJ)": {"highest_filled": -4.54, "lowest_empty": -2.85}}, "dipole_e_Å": 0.19, "positions_Å": "As103 5.40 3.85 20.51; As104 7.61 4.85 20.67; As105 7.39 2.44 20.49; As106 6.71 3.57 22.54"}]}, "run_times": ["relaxations with the learned potential PET-MAD and D3(BJ) (106 atoms): 69 s on 8 vCPUs (Intel Xeon).", "r²SCAN+rVV10 relaxation in our DFT code, with the learned potential PET-MAD choosing the steps, 4 runs (102 to 106 atoms): 498 to 1,225 s each on 16 vCPUs (AMD EPYC, Intel Xeon).", "r²SCAN+rVV10 single point in our DFT code, with a search for lower electronic states, 4 runs (102 to 106 atoms): 240 to 534 s each on 16 vCPUs (AMD EPYC, Intel Xeon).", "rev-vdW-DF2 single point in our DFT code, with a search for lower electronic states, 2 runs (102 to 106 atoms): 209 to 425 s each on 16 vCPUs (AMD EPYC, Intel Xeon).", "RPBE single point in our DFT code, with a search for lower electronic states, 2 runs (102 to 106 atoms): 217 to 321 s each on 16 vCPUs (AMD EPYC 9755, Intel Xeon).", "HSE06-D3(BJ) single point in our DFT code, with a search for lower electronic states, 2 runs (102 to 106 atoms): 2,252 to 2,781 s each on 32 vCPUs (Intel Xeon).", "ωB97M-V single point in our DFT code, with a search for lower electronic states, 2 runs (102 to 106 atoms): 5,842 to 6,225 s each on 32 vCPUs (Intel Xeon).", "r²SCAN+rVV10 relaxation of a molecule in our DFT code, with the learned potential PET-MAD choosing the steps (4 atoms): 13 s on 8 vCPUs (AMD EPYC).", "r²SCAN+rVV10 single point of a molecule in our DFT code, with a search for lower electronic states (4 atoms): 14 s on 8 vCPUs (AMD EPYC).", "rev-vdW-DF2 single point of a molecule in our DFT code, with a search for lower electronic states (4 atoms): 10 s on 8 vCPUs (AMD EPYC).", "RPBE single point of a molecule in our DFT code, with a search for lower electronic states (4 atoms): 6 s on 8 vCPUs (AMD EPYC).", "HSE06-D3(BJ) single point of a molecule in our DFT code, with a search for lower electronic states (4 atoms): 14 s on 8 vCPUs (AMD EPYC).", "ωB97M-V single point of a molecule in our DFT code, with a search for lower electronic states (4 atoms): 32 s on 8 vCPUs (AMD EPYC)."]}